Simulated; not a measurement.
{"formula": "Fe(VO)2(PO4)2", "space_group": "P2_1/c", "property": "band gap", "method": {"name": "HSE06, without phonons or spin–orbit coupling", "program": "dft", "known_error": "In our tests on 44 magnetic insulators of 3d metals, HSE06 missed the measured gap, mostly an edge of absorption, by 0.7 eV on average, and was usually too wide."}, "notes": ["Whether the gap is direct is judged in the zone of the magnetic cell, which is twice as large as the crystal's primitive cell and folds its bands.", "HSE06 can hold up moments and open a false gap in a compound that is really a metal, as many with one d electron or a mixed valence are.", "The remaining notes are on the crystal's structure and ground state.", "r²SCAN+U can choose the wrong magnetic order, or give one to a crystal that really has none."], "structure": {"cell": {"a": 6.351, "b": 7.335, "c": 7.41, "beta": 90.12}, "sites": [["Fe", "2a", 0, 0, 0], ["V", "4e", 0.2594, 0.2202, 0.3299], ["P", "4e", 0.2517, 0.6204, 0.1245], ["O", "4e", 0.0584, 0.7503, 0.6217], ["O", "4e", 0.2365, 0.1635, 0.1146], ["O", "4e", 0.2282, 0.0067, 0.7901], ["O", "4e", 0.258, 0.5088, 0.9516], ["O", "4e", 0.4437, 0.7438, 0.142]], "relaxed_in": "r²SCAN+U (U = 2.5 eV on Fe and 1 eV on V)", "starting_structure": "a guess, made by putting other elements into another crystal's structure, and relaxing or resizing it with learned potentials"}, "values": {"band_gap_eV": 2.33, "gap_type": "direct", "least_direct_gap_eV": 2.33, "sizes_of_the_largest_moments_within_atomic_spheres_μB": {"Fe": 3.48, "V": 0.75}}, "ground_state": {"method": "r²SCAN+U", "program": "dft", "energy_above_hull_meV_per_atom": 0, "band_gap_eV": 1.61, "magnetic_order": "antiferromagnetic"}, "run_times": {"this_property": ["HSE06 single point with band energies (60 atoms, 12 k-points, bands at 8 k-points, spin-polarised): 2.5 min on 32 vCPUs (AMD EPYC)."]}}